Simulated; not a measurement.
{"formula": "Zr3Fe8Si", "space_group": "R3m", "property": "magnetic ground state among collinear orders", "method": {"name": "r²SCAN", "program": "dft", "known_error": "On metals of V to Ni other than oxides and halides in our tests, it told rightly whether a magnet has a net moment or is an antiferromagnet in 82 of 96, made strong magnets' net moments 14% too large on average, and gave moments to 13 of 22 that have no magnetic order. Its competing phases and elements may have used any of our builds. Put on one zero, their energies agreed within 0.13 meV per atom in nine of ten, but about one magnetic run in fifty ended in another state."}, "notes": ["The moments are spins alone, and a site's is that within a sphere whose radius is about 0.4 of its atom's shortest bond.", "A label such as Zr1 counts that element's sites, in the structure's order.", "Moments that are too large can reverse the polarisation's sign, as they do in iron.", "r²SCAN puts the magnetic metals Cr, Fe and Co too low in energy beside many of their compounds, so one that has been made can seem unstable, most of all where that element is among its competing phases.", "In our tests r²SCAN made most magnetic metals' net moments too large, a few by over half. A weak moment can be several times too large, and even a large one may not be real."], "caution": "Some of these results are doubtful; see the notes after them.", "values": {"magnetic_order": "ferrimagnetic", "kind_of_order_is_decided_in_this_method": true, "net_moment_μB_per_formula_unit": 15.82, "magnetisation_T": 1.08, "site_moments_μB": {"Zr1": -0.64, "Zr2": -0.71, "Zr3": -0.6, "Fe1": 2.52, "Fe2": 2.51, "Fe3": 2.5, "Fe4": 2.51}, "spin_polarisation_at_fermi_level_percent": -12, "list_of_orders": [{"order": "parallel spins on Fe1, Fe2, Fe3 and Fe4 with Zr1, Zr2 and Zr3 opposed", "energy_meV_per_magnetic_atom": 0}, {"order": "spins opposed in all of the Fe1–Fe3 pairs at 2.44 Å, none of the Fe1–Fe4 pairs at 2.45 Å, none of the Fe2–Fe3 pairs at 2.49 Å and none of the Fe2–Fe4 pairs at 2.49 Å", "energy_meV_per_magnetic_atom": 39}, {"order": "spins opposed in none of the Fe1–Fe3 pairs at 2.44 Å, all of the Fe1–Fe4 pairs at 2.45 Å, none of the Fe2–Fe3 pairs at 2.49 Å and none of the Fe2–Fe4 pairs at 2.49 Å", "energy_meV_per_magnetic_atom": 68}]}, "structure": {"cell": {"a": 4.945, "c": 24.149}, "sites": [["Zr", "3a", 0, 0, 0], ["Zr", "3a", 0, 0, 0.1282], ["Zr", "3a", 0, 0, 0.5086], ["Fe", "3a", 0, 0, 0.3152], ["Fe", "3a", 0, 0, 0.8156], ["Fe", "9b", 0.1672, 0.8328, 0.8999], ["Fe", "9b", 0.1675, 0.8325, 0.3977], ["Si", "3a", 0, 0, 0.6314]], "relaxed_in": "r²SCAN", "starting_structure": "a calculated one from the Materials Project"}, "ground_state": {"method": "r²SCAN", "program": "dft", "energy_above_hull_meV_per_atom": 122}, "notes_on_the_results": {"notes": ["By their coarse meshes of k-points, the list's energies can be several meV off.", "The polarisation is averaged over about 0.1 eV, and is negative since it favours the minority spin.", "This is the lowest state found from 21 collinear starts. The list's distances and energies, per Fe, are from rougher runs with fewer k-points, on the structure relaxed from parallel spins. With the two compared states relaxed and with the full k-points, the best other state whose large spins aren't parallel lies 33 meV per Fe higher. The best other state turns over less often than the simplest orders do, as with two layers up and two down, or unevenly, as with one spin in four. Against parallel spins, the lowest of the simplest lies at +100 meV per Fe with the full k-points. The list leaves out further states, from +88 up."]}}